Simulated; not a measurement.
{"formula": "CsPH2", "space_group": "Imm2", "property": "refractive index and optical absorption", "method": {"name": "r²SCAN+rVV10 by independent particles, moved to HSE06's gap, without excitons, local fields, phonons or spin–orbit coupling", "program": "dft", "known_error": "In our tests on 54 crystals with direct gaps over 1.2 eV, it missed the refractive index measured below the gap by 3% on average, while Abbe numbers were about a quarter too high, and absorption near the edge was often only half the measured."}, "notes": ["The onsets share the error of HSE06's gap. In our tests on 150 semiconductors to which it gave 1 to 4 eV, HSE06 missed the measured gap by 0.3 eV on average, and was up to about 1 eV too narrow in ionic ones.", "Coordinates of k are in the reciprocal axes of the conventional cell.", "The remaining notes are on the crystal's structure and ground state.", "The gap in r²SCAN+rVV10 is typically 20 to 30% too narrow, by our tests."], "values": {"refractive_index_at_long_wavelengths": 1.76, "electronic_permittivity": 3.11, "refractive_index_at_589_nm": 1.83, "refractive_index_at_589_nm_by_polarisation": {"along a": 1.77, "along b": 1.9, "along c": 1.81}, "birefringence_at_long_wavelengths": 0.088, "birefringence_at_589_nm": 0.13, "abbe_number": 14, "onset_of_direct_absorption_at_1_per_μm_eV": 2.96, "onset_above_band_gap_eV": 0.21, "onset_of_direct_absorption_at_10_per_μm_eV": 4.19, "direct_absorption_at_589_nm_per_μm": 0, "efficiency_of_an_ideal_solar_cell_0.5_μm_thick_by_direct_absorption_percent": 4.5}, "structure": {"cell": {"a": 4.601, "b": 5.933, "c": 7.538}, "sites": [["Cs", "2a", 0, 0, 0], ["P", "2a", 0, 0, 0.482], ["H", "4c", 0.2249, 0, 0.6127]], "relaxed_in": "r²SCAN+rVV10", "starting_structure": "a calculated one from the Alexandria database"}, "ground_state": {"method": "r²SCAN+rVV10", "program": "dft", "energy_above_hull_meV_per_atom": 27, "magnetic_order": "none"}, "notes_on_the_results": {"notes": ["Every transition is moved up by 0.73 eV, which makes the least direct gap 2.89 eV, as in HSE06. The band gap in HSE06 is 2.75 eV, and without phonons nothing is absorbed between the two.", "The transition across r²SCAN+rVV10's least direct gap, at the zone-boundary point k = (0.5, 0.5, 0), is weak: its Kane energy 2|p|²/m is 0.31 eV, as a mean over polarisations (0.00 along a, 0.00 along b and 0.94 along c). The first transition at that point whose mean Kane energy is 1 eV or more lies 2.42 eV higher.", "Some polarisation reaches 1 per μm at 2.90 eV, and at 3.82 eV all of them do, a spread of 0.92 eV. By axis, it is first reached at 3.82 eV along a, 3.16 eV along b and 2.90 eV along c.", "Up to 10 eV, the mean ε₂, smoothed by 0.1 eV, has peaks of 1.3 at 4.5 eV, 4.1 at 6.6 eV and 3.3 at 8.9 eV.", "Sunlight (AM1.5G) offers 3.5 mA/cm² above the band gap of 2.75 eV, of which a film 500 nm thick on a mirror, with no reflection at its front, absorbs 2.0 by direct transitions. With only the radiative loss of a perfect absorber with that gap, a film's efficiency would be 4.5%.", "The remaining notes are on the crystal's structure and ground state.", "The crystal lies 27 meV per atom above another structure of this formula, one from our own calculations in space group P2_1."]}, "run_times": {"this_property": ["HSE06 single point with band energies (4 atoms, 108 k-points, bands at 1 k-point): 12 s on 16 vCPUs (Intel Xeon).", "r²SCAN+rVV10 single point with independent-particle optics (4 atoms, 144 k-points, 72-point k-mesh for the optics, 28 bands, k·p interpolation between the k-points): 13 s on 4 vCPUs (AMD EPYC).", "r²SCAN+rVV10 single point with independent-particle optics (4 atoms, 144 k-points, 1 k-point for the optics, 8 empty bands): 9 s on 4 vCPUs (AMD EPYC).", "Together these used 4.7 vCPU-minutes."]}}